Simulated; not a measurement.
{"formula": "Na2MgGeS4", "space_group": "I-4", "property": "relaxed structure and formation energy", "method": {"name": "r²SCAN", "program": "dft", "known_error": "On compounds other than oxides and halides in our tests, it missed measured formation enthalpies by 0.06 eV per atom and volumes by 1.6% on average. Its competing phases and elements may have used any of our builds. Put on one zero, their energies agreed within 0.13 meV per atom in nine of ten, but about one magnetic run in fifty ended in another state."}, "notes": ["A learned potential took the relaxation's first steps, and DFT finished it. No distortion of lower symmetry was looked for, except any that an order of spins or orbitals brings, so the crystal may be unstable against one.", "The hull is built from a list of measured and predicted phases of these elements, in the same method. Most of those were relaxed by a learned potential and then loosely by DFT, which in a few left the potential's cell as it was.", "A label such as Na1 counts that element's sites, in the structure's order.", "The formation energy is relative to bcc Na, hcp Mg, diamond Ge and orthorhombic S₈.", "Our list of phases has no other structure of this formula, so none was compared.", "The gap in r²SCAN is typically 20 to 30% too narrow, by our tests."], "structure": {"cell": {"a": 6.444, "c": 9.162}, "sites": [["Na", "2a", 0, 0, 0], ["Na", "2c", 0, 0.5, 0.25], ["Mg", "2b", 0, 0, 0.5], ["Ge", "2d", 0, 0.5, 0.75], ["S", "8g", 0.1895, 0.2762, 0.6227]], "relaxed_in": "r²SCAN", "before_relaxation": {"source": "a calculated one from the Open Quantum Materials Database", "space_group": "I-4", "cell": {"a": 6.386, "c": 9.544}, "sites": [["Na", "2a", 0, 0, 0], ["Na", "2c", 0, 0.5, 0.25], ["Mg", "2b", 0, 0, 0.5], ["Ge", "2d", 0, 0.5, 0.75], ["S", "8g", 0.1913, 0.2733, 0.625]]}}, "values": {"formation_energy_eV_per_atom": -1.151, "energy_above_hull_meV_per_atom": 19, "cohesive_energy_eV_per_atom": 3.6, "band_gap_eV": 3.44, "gap_is_direct": false, "least_direct_gap_eV": 3.47, "density_g_per_cm3": 2.37, "volume_Å3_per_atom": 23.78, "magnetic_order": "none", "dimensions_of_bonding": 3, "is_polar": false, "nearest_neighbours_Å": {"Ge–S": 2.22, "Mg–S": 2.43, "Na–S": 2.71}, "neighbours": {"Na1": "4 S at 2.71 Å [NaS₄, with angles of 100 and 131°]", "Na2": "4 S at 2.92 Å [NaS₄, with angles of 99 and 133°]", "Mg": "4 S at 2.43 Å [MgS₄ tetrahedron, angles 102 to 125°]", "Ge": "4 S at 2.22 Å [GeS₄ tetrahedron, angles 106 to 117°]", "S": "1 Ge at 2.22 Å, 1 Mg at 2.43 Å and 2 Na at 2.71 and 2.92 Å"}, "shortest_distances_of_other_pairs_Å": {"Na–Na": 3.95, "Na–Mg": 3.95, "Na–Ge": 3.95, "Mg–Ge": 3.95}, "lowest_mixture_of_other_formulas": [{"formula": "Na2GeS3", "space_group": "P2_1/c", "share_of_atoms": 0.75, "formation_energy_eV_per_atom": -1.001, "structure_is_from": "the Materials Project"}, {"formula": "MgS", "space_group": "Fm-3m", "share_of_atoms": 0.25, "formation_energy_eV_per_atom": -1.677, "structure_is_from": "the Materials Project"}], "energy_above_that_mixture_meV_per_atom": 19}, "notes_on_the_results": {"notes": ["Through its 4 S, each Na shares corners with 4 Na (Na–S–Na 89°), 4 Mg and 4 Ge. Through its 4 S, Mg shares corners with 8 Na and 4 Ge. Through its 4 S, Ge shares corners with 8 Na and 4 Mg.", "No moments survive from a start with parallel spins.", "The band gap is indirect, from Γ to the zone-boundary point k = (0, 0, 1). The least direct gap lies at Γ. Here k is in the reciprocal axes of the conventional cell."]}, "run_times": {"relaxation_and_ground_state": ["The learned potential PET-MAD, first guess at the structure, which DFT may not use (8 atoms): 10 s on 4 vCPUs (Intel Xeon).", "r²SCAN single point, 2 runs (8 atoms): 13 s (4×4×4 k-mesh, spin-polarised) and 13 s (6×6×6 k-mesh) on 4 vCPUs (Intel Xeon).", "r²SCAN relaxation (8 atoms, 4×4×4 k-mesh, 6 steps): 15 s on 4 vCPUs (Intel Xeon).", "r²SCAN single point with band energies, 2 runs (8 atoms, 4×4×4 k-mesh): 6 s (bands at 6 k-points) and 16 s (bands at 62 k-points) on 4 vCPUs (Intel Xeon).", "Together these used 4.9 vCPU-minutes."]}}